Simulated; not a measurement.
{"formula": "Ca2BiCrO6", "space_group": "Cmc2_1", "property": "band gap", "method": {"name": "HSE06, without phonons or spin–orbit coupling, but for the values that name the coupling", "program": "dft", "known_error": "In our tests on 44 magnetic insulators of 3d metals, HSE06 missed the measured gap, mostly an edge of absorption, by 0.7 eV on average, and was usually too wide."}, "notes": ["That is with the moments along c, and is only an estimate, since a magnet's band edges may be other states in the two methods.", "Coordinates of k are in the reciprocal axes of the conventional cell.", "The remaining notes are on the crystal's structure and ground state.", "r²SCAN+U can choose the wrong magnetic order, or give one to a crystal that really has none."], "caution": "The crystal's structure or ground state is in some doubt; see the notes after the results.", "values": {"band_gap_eV": 2.47, "gap_type": "direct", "valence_top_at": "zone-boundary point k = (0, 1, 0)", "conduction_bottom_at": "zone-boundary point k = (0, 1, 0)", "least_direct_gap_eV": 2.47, "band_gap_with_spin_orbit_eV": 2.47, "sizes_of_the_largest_moments_within_atomic_spheres_μB": {"Cr": 0.8}}, "structure": {"cell": {"a": 8.881, "b": 11.819, "c": 5.537}, "sites": [["Ca", "8b", 0.1955, 0.105, 0], ["Bi", "4a", 0, 0.4088, 0.0163], ["Cr", "4a", 0, 0.1851, 0.4521], ["O", "4a", 0, 0.0508, 0.3339], ["O", "4a", 0, 0.1827, 0.758], ["O", "8b", 0.1519, 0.4951, 0.7538], ["O", "8b", 0.1526, 0.2484, 0.3246]], "relaxed_in": "r²SCAN+U (U = 1 eV on Cr)", "starting_structure": "a calculated one from the Open Quantum Materials Database"}, "ground_state": {"method": "r²SCAN+U", "program": "dft", "energy_above_hull_meV_per_atom": 0, "band_gap_eV": 0.73, "band_gap_with_spin_orbit_eV": 0.74, "magnetic_order": "ferromagnetic", "kind_of_order_is_decided_in_this_method": false}, "notes_on_the_results": {"notes": ["Both edges belong to the majority spin.", "Spin–orbit coupling doesn't change the gap in r²SCAN+U on this structure, and so is taken not to change HSE06's.", "The coupling changes the ground state's gap, and its direct gaps on average, by so little that the bands are taken not to be inverted by it.", "The remaining notes are on the crystal's structure and ground state.", "The magnetic order is undecided, since the lowest states are too close to rank with confidence.", "The gap depends on the order: in r²SCAN+U and on the same k-points, another state, with opposed spins and no net moment, has a gap that is 0.06 eV wider."]}, "run_times": {"this_property": ["HSE06 single point with band energies (20 atoms, 36 k-points, bands at 5 k-points, spin-polarised): 2.3 min on 16 vCPUs (AMD EPYC)."]}}